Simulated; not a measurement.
{"formula": "Sr2WO5", "space_group": "Cmcm", "property": "effective masses", "method": {"name": "r²SCAN without spin–orbit coupling or phonons, as the bare bands' conductivity masses, averaged over each edge's carriers at 300 K", "program": "The DFT code and BoltzTraP2 26.3.1", "known_error": "We have no test on bands as narrow as its holes', whose masses depend strongly on the functional, and whose real carriers often hop as small polarons, while in our tests the electrons' masses of 12 semiconductors were 8% off HSE06's."}, "notes": ["A carrier's mass is the harmonic mean over directions.", "The distance to the next band is the least at one k-point, among the states within 0.1 eV of the edge.", "Spin–orbit coupling on its heavy atoms can change the masses markedly.", "Values are capped at 50 mₑ. A heavier mass is only rough, and the interpolation's noise can make it far too light.", "Coordinates of k are in the reciprocal axes of the conventional cell.", "The remaining notes are on the crystal's structure and ground state.", "In a wide-gap oxide of Ti, V, Nb, Ta, Mo or W, the gap in r²SCAN is typically 0 to 15% below the measured edge of absorption, by our tests."], "caution": "The crystal's structure or ground state is in some doubt; see the notes after the results.", "values": {"electron_mass_mₑ": 2.3, "electron_masses_by_direction_mₑ": {"along a": 1.6, "along b": 2.0, "along c": 5.1}, "electron_density_of_states_mass_mₑ": 3.2, "effective_density_of_conduction_states_at_300_K_per_cm3": 1.4e+20, "conduction_bottom_at": "Γ", "distance_to_the_next_conduction_band_eV": 0.0, "hole_mass_mₑ": 7.5, "hole_masses_by_direction_mₑ": {"along a": 3.0, "along c": 22, "along b": "over 50"}, "hole_density_of_states_mass_mₑ": 13, "effective_density_of_valence_states_at_300_K_per_cm3": 1.1e+21, "valence_top_at": "zone-boundary point k = (0.5, 0.5, 0)", "distance_to_the_next_valence_band_eV": 0.0}, "structure": {"cell": {"a": 3.971, "b": 12.324, "c": 10.93}, "sites": [["Sr", "8f", 0, 0.1408, 0.0697], ["W", "4c", 0, 0.8449, 0.25], ["O", "4c", 0, 0.3286, 0.25], ["O", "8f", 0, 0.0497, 0.6292], ["O", "8f", 0, 0.2647, 0.6194]], "relaxed_in": "r²SCAN", "starting_structure": "a calculated one from the Alexandria database"}, "ground_state": {"method": "r²SCAN", "program": "dft", "energy_above_hull_meV_per_atom": 161, "magnetic_order": "none"}, "notes_on_the_results": {"notes": ["Holes, whose edge lies at the zone-boundary point k = (0.5, 0.5, 0): 2.96 mₑ along a, 22.2 along c and 53 along b, with a harmonic mean of 7.46. Their density-of-states mass, with all bands and valleys, is 12.6 mₑ. At the edge's own wavevector, the next band lies 0.04 eV lower. Among the states within 0.1 eV of the edge, that vertical distance falls to zero.", "The remaining notes are on the crystal's structure and ground state.", "The crystal lies 161 meV per atom above another structure of this formula, one from our own calculations in space group C2/m.", "Another structure of this formula, one from the Materials Project in space group Pnma, lies 148 meV per atom below the crystal."]}, "run_times": {"this_property": ["r²SCAN single point with band energies, 5 runs (16 atoms, 48 k-points): from 9 s (bands at 50 k-points) to 19 s (bands at 320 k-points) on 16 vCPUs (AMD EPYC), summing to 70 s.", "r²SCAN single point with band energies (16 atoms, 48 k-points, bands at 27 k-points): 15 s on 4 vCPUs (AMD EPYC).", "BoltzTraP2, band interpolation and Boltzmann transport (16 atoms, 10 bands, 568 irreducible k-points): 23 s on 4 vCPUs (AMD EPYC).", "Together these used 21 vCPU-minutes."]}}